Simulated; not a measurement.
{"formula": "Co7Ga3", "space_group": "C2/m", "property": "magnetic moments under pressure", "method": {"name": "r²SCAN, from cells of slightly less and more volume with the shape and atoms relaxed, at 0 K", "program": "dft", "known_error": "In our tests of r²SCAN on three strongly magnetic metals, the net moment's fall with pressure was within 12% of the measured one in two of them, but three times too small in YFe₂, and in 29 crystals whose d ln m/d ln V was 1 or more, another meta-GGA found no magnetic order in half, and typically differed by a factor of two in the rest."}, "notes": ["The remaining notes are on the crystal's structure and ground state.", "r²SCAN puts the magnetic metals Cr, Fe and Co too low in energy beside many of their compounds, so one that has been made can seem unstable, most of all where that element is among its competing phases.", "r²SCAN can give a metal moments that are too large, or that the real one lacks, and can choose the wrong order."], "values": {"log_moment_slope_with_log_volume": 0.75, "hydrostatic_bulk_modulus_GPa": 183}, "structure": {"cell": {"a": 12.112, "b": 4.021, "c": 4.935, "beta": 105.97}, "sites": [["Co", "2a", 0, 0, 0], ["Co", "4i", 0.2001, 0, 0.8031], ["Co", "4i", 0.4024, 0, 0.6057], ["Co", "4i", 0.4003, 0, 0.1009], ["Ga", "2c", 0, 0, 0.5], ["Ga", "4i", 0.2014, 0, 0.2941]], "relaxed_in": "r²SCAN", "starting_structure": "a calculated one from the Alexandria database"}, "ground_state": {"method": "r²SCAN", "program": "dft", "energy_above_hull_meV_per_atom": 4, "magnetic_order": "ferromagnetic"}, "notes_on_the_results": {"notes": ["With 2% less and more volume (steps of 0.02 in ln V), and the shape and atoms relaxed, in the same magnetic order, the pressure changes by +3.83 and −3.49 GPa, which is a bulk modulus of 183 GPa. Each 1% of volume changes a by 0.35%, b by 0.33% and c by 0.33%, and the angles too.", "The integral of the spin density's size, which is 1.26 μB per atom, changes by −1.53% when squeezed and by +1.48% when stretched, so d ln m/d ln V is 0.75. The net moment changes by −0.149 and +0.142 μB per formula unit."]}, "run_times": {"this_property": ["r²SCAN relaxation in a fixed cell, 9 runs (10 atoms, 800 k-points, spin-polarised): from 37 s to 64 s (both of those: 3 steps) on 16 vCPUs (AMD EPYC), summing to 7.2 min."]}}